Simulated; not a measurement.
{"formula": "Tl4SmY3S8", "space_group": "R-3m", "property": "refractive index and optical absorption", "method": {"name": "r²SCAN+rVV10 by independent particles, moved to HSE06's gap, without excitons, local fields, phonons or spin–orbit coupling", "program": "our DFT code", "known_error": "We have no test with 4f electrons held in the core, and in our tests on 54 other crystals with direct gaps over 1.2 eV, it missed the refractive index measured below the gap by 3% on average."}, "notes": ["If p, d or f levels of Tl form a band edge, spin–orbit coupling mixes them, which can brighten a weak or forbidden transition, though not one that parity forbids, and can shrink the spread between polarisations. The 4f electrons of Sm are held in the core, so every transition from or to them is missing, and the real crystal can absorb light below these onsets.", "Spin–orbit coupling, which is left out, narrows the band gap by an estimated 0.11 eV, and may move the onsets by as much.", "The onsets share the error of HSE06's gap. In our tests on six semiconductors with 4f electrons in the core, HSE06's gap was narrower than the measured one, mostly an edge of absorption, by 0.35 eV on average and by up to 0.6.", "Coordinates of k are in the reciprocal axes of the conventional cell.", "The remaining notes are on the crystal's structure and ground state.", "Sm is calculated as trivalent, with its 4f electrons held in the core, so their moment and levels are left out. Its PAW file is pslibrary's, regenerated with an added f projector that was set by agreement with VASP.", "Sm's empty 4f level may really lie below the conduction band, and narrow the gap.", "The gap in r²SCAN+rVV10 is typically 20 to 30% too narrow, by our tests.", "With spin–orbit coupling a gap in r²SCAN+rVV10 is usually too narrow, so it needn't be nearer the real one than the gap without.", "The ground state's values with spin–orbit coupling are our DFT code's without it, plus the changes that VASP finds in r²SCAN, since our DFT code can't add it with our PAW files that hold 4f electrons in the core."], "caution": "The crystal's structure or ground state is in some doubt; see the notes after the results.", "values": {"refractive_index_at_long_wavelengths": 2.57, "electronic_permittivity": 6.59, "refractive_index_at_589_nm": 2.74, "refractive_index_at_589_nm_by_polarisation": {"across c": 2.71, "along c": 2.81}, "birefringence_at_long_wavelengths": 0.076, "birefringence_at_589_nm": 0.096, "abbe_number": null, "onset_of_direct_absorption_at_1_per_μm_eV": 3.25, "onset_above_band_gap_eV": 1.22, "onset_of_direct_absorption_at_10_per_μm_eV": 3.75, "direct_absorption_at_589_nm_per_μm": 0, "efficiency_of_an_ideal_solar_cell_0.5_μm_thick_by_direct_absorption_percent": 1.8}, "structure": {"cell": {"a": 8.033, "c": 22.36}, "sites": [["Tl", "3a", 0, 0, 0], ["Tl", "9e", 0.5, 0, 0], ["Sm", "3b", 0, 0, 0.5], ["Y", "9d", 0.5, 0, 0.5], ["S", "6c", 0, 0, 0.2332], ["S", "18h", 0.1643, 0.8357, 0.0994]], "relaxed_in": "r²SCAN+rVV10", "starting_structure": "a calculated one from the Alexandria database"}, "ground_state": {"method": "r²SCAN+rVV10", "program": "our DFT code", "energy_above_hull_meV_per_atom": 1, "magnetic_order_without_4f_moments": "none"}, "notes_on_the_results": {"notes": ["Every transition is moved up by 0.45 eV, which makes the least direct gap 2.34 eV, as in HSE06. The band gap in HSE06 is 2.03 eV, and without phonons nothing is absorbed between the two. The calculated cell is nearly 4 copies of a smaller one, whose bands it folds together, so the least direct gap here may be an indirect gap of that smaller cell.", "The transition across r²SCAN+rVV10's least direct gap, at the zone-boundary point k = (0, 0, 1.5) in this cell's folded zone, is weak: its Kane energy 2|p|²/m is 0.01 eV, as a mean over polarisations (0.01 across c and 0.02 along c). That is summed over the 3 transitions within about 0.03 eV of the lowest. The first transition at that point whose mean Kane energy is 1 eV or more lies 0.78 eV higher.", "Direct absorption that is under 1 per μm, but can still matter in a thick piece, begins at the least direct gap of 2.34 eV.", "Some polarisation reaches 1 per μm at 3.18 eV, and at 3.32 eV all of them do, a spread of 0.14 eV. By axis, it is first reached at 3.32 eV across c and 3.18 eV along c.", "Up to 9 eV, the mean ε₂, smoothed by 0.1 eV, has a peak of 15 at 4.6 eV.", "The mean index rises by 0.1484 from 656 to 486 nm, for an Abbe number of 11.7, which doesn't count, since the crystal absorbs at or near those wavelengths.", "Sunlight (AM1.5G) offers 13.9 mA/cm² above the band gap of 2.03 eV, of which a film 500 nm thick on a mirror, with no reflection at its front, absorbs 1.2 by direct transitions. With only the radiative loss of a perfect absorber with that gap, a film's efficiency would be 1.8%.", "The remaining notes are on the crystal's structure and ground state.", "The ground state's band edges weren't searched for again with spin–orbit coupling, so its gap with that may be too wide."]}, "run_times": {"this_property": ["Our DFT code, HSE06 single point with band energies (16 atoms, 25 k-points, bands at 1 k-point): 70 s on 16 vCPUs (Intel Xeon).", "Our DFT code, r²SCAN+rVV10 single point with independent-particle optics (16 atoms, 50 k-points, 168 bands, k·p interpolation between the k-points): 1.9 min on 4 vCPUs (Intel Xeon).", "Our DFT code, r²SCAN+rVV10 single point with independent-particle optics (16 atoms, 50 k-points, 1 k-point for the optics, 49 empty bands): 42 s on 4 vCPUs (Intel Xeon).", "Together these used 29 vCPU-minutes."]}}